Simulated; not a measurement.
{"material": "amorphous Al₃₄Ge₃₁Si₃₀Sr₅ oxide", "family": "silicate glasses and oxynitrides", "design": {"base": "Al", "second": "Sr", "second_percent": 5, "third": "Si", "third_percent": 30, "fourth": "Ge", "fourth_percent": 31, "nitrogen": 0}, "nominal_atomic_percent": {"Al": 12.23, "Ge": 11.15, "O": 64.03, "Si": 10.79, "Sr": 1.8}, "method": "One cell of this glass, which learned potentials quenched from the melt and DFT then relaxed. One cell's values scatter about the glass's. Springs kept the hot anions from pairing. So fast a quench leaves more disorder than a real glass has, and the composition may really crystallise or unmix. VASP then calculated the cells in r²SCAN+rVV10 at one k-point, without spin. A cell counts as relaxed if no force is over 0.15 eV/Å. A learned potential proposes how the ions follow a strain or a field, and directions in which it slides are pinned. That can leave one cell's modulus a fifth too high. The moduli are Voigt's averages, an upper bound. Neighbours are counted within 1.32 times the cation's usual distance to its three nearest anions, and their means are over the cations. The mean bond length averages each kind of bond's median. The formation energy is from the elements' crystals and molecules, whose runs had their own cutoff and k-meshes, with no correction. The electrons' responses are plain r²SCAN's. The spectrum is of independent electrons on a finer mesh, with the empty bands raised by HSE06's shift. Tauc's line is fitted where α is 30,000 to 200,000 per cm, and no gap is given where it ends well below the cells' lowest transitions. The index is at 633 nm, from ε∞ in a finite field, with that spectrum's dispersion.", "check_against_measurements": {"summary": "Against measurements on dense films and bulk glasses of oxides and oxynitrides, this method's mean error, and its root-mean-square error in a change, were: density 1% low and 5% (45 cases); Young's modulus 18% low and 21% (29 cases); index 1% high and 3% (34 cases); dielectric constant κ 3% low and 37% (76 cases); Tauc gap 13% low and 23% (31 cases, and 1 with no value). Over amorphous materials of all sorts, they were 1% high and 2% for 50 bond lengths, and 1% high and 13% for 53 coordination numbers. No formation energy or thermal conductivity was compared.", "properties": {"density": {"bar": "met", "least_change_taken_as_resolved": "12%"}, "Young's modulus": {"bar": "missed, with an error in a change of 21% (23% among films), against a bar of 11% and 64% for predicting no change", "least_change_taken_as_resolved": "26%"}, "refractive index": {"bar": "missed, with an error in a change of 4.1% among films, against a bar of 3.5% and 19% for predicting no change", "least_change_taken_as_resolved": "7%"}, "dielectric constant κ": {"bar": "missed, with an error in a change of 37% (45% among films), against a bar of 15% and 90% for predicting no change", "least_change_taken_as_resolved": "57%"}, "Tauc gap": {"bar": "missed, with an error in a change of 23%, against a bar of 9% and 39% for predicting no change", "least_change_taken_as_resolved": "26%"}, "mean bond length": {"bar": "missed, with an error in a change of 2.7% among films, against a bar of 2% and 22% for predicting no change", "least_change_taken_as_resolved": "4%"}, "mean coordination number": {"bar": "missed, with an error in a change of 13% (15% among films), against a bar of 10% and 69% for predicting no change", "least_change_taken_as_resolved": "17%"}}}, "atoms_in_the_cell": {"Al": 12, "Ge": 11, "O": 64, "Si": 11, "Sr": 2}, "density_g_per_cm3": 3.045, "youngs_modulus_gpa": 56.178, "mean_coordination": 4.361, "mean_bond_length_angstrom": 1.833, "formation_energy_ev_per_atom": -2.642, "static_dielectric_constant": 6.057, "refractive_index": 1.579, "tauc_gap_ev": 5.078, "bulk_modulus_gpa": 34.86, "shear_modulus_gpa": 22.81, "electronic_dielectric_constant": 2.454, "hse06_gap_between_levels_at_gamma_ev": 4.416, "failures": [], "structure_from_the_learned_potential": {"cubic_cell_side_angstrom": 11.351, "positions_angstrom": {"Al": [[9.24, 3.928, 9.639], [2.98, 2.797, 4.425], [9.12, 6.555, 7.869], [11.146, 2.628, 5.369], [5.74, 8.409, 8.841], [4.94, 9.253, 5.855], [2.867, 9.581, 2.309], [8.918, 8.732, 5.501], [6.524, 6.995, 6.14], [0.131, 3.457, 0.383], [6.803, 5.404, 9.971], [1.737, 9.098, 6.442]], "Ge": [[4.421, 5.426, 8.843], [2.752, 3.52, 10.632], [5.316, 1.095, 5.681], [10.215, 8.188, 10.652], [9.177, 0.244, 6.869], [10.716, 9.155, 7.842], [1.7, 9.223, 10.553], [7.716, 9.948, 10.649], [2.022, 0.267, 4.646], [1.198, 6.046, 10.416], [6.966, 1.211, 3.02]], "O": [[5.575, 6.74, 9.446], [2.414, 9.875, 0.621], [1.317, 2.453, 10.712], [6.287, 7.993, 4.717], [11.328, 9.531, 10.529], [8.176, 7.352, 6.612], [6.895, 10.828, 3.003], [3.757, 6.406, 4.708], [6.394, 10.32, 0.396], [3.774, 0.506, 8.035], [10.496, 8.684, 6.212], [10.196, 10.803, 8.171], [8.882, 8.91, 0.139], [7.909, 1.098, 7.735], [4.645, 9.658, 9.396], [7.29, 8.983, 9.299], [3.517, 3.017, 2.825], [8.467, 10.4, 5.867], [9.82, 7.947, 8.875], [1.985, 10.872, 3.132], [3.651, 1.153, 4.928], [10.427, 1.316, 6.303], [3.395, 9.439, 7.103], [5.606, 8.158, 7.115], [5.687, 1.67, 1.838], [2.158, 7.547, 10.305], [10.036, 3.251, 4.228], [0.916, 5.216, 8.875], [6.547, 8.41, 2.131], [3.415, 2.719, 9.083], [4.04, 2.883, 0.331], [5.635, 10.82, 6.051], [3.804, 9.086, 4.568], [7.934, 2.817, 9.806], [1.4, 10.822, 6.034], [5.807, 5.442, 6.057], [8.611, 1.581, 2.688], [7.26, 6.147, 2.962], [3.615, 5.793, 7.365], [5.271, 2.26, 7.0], [1.471, 4.738, 0.283], [10.167, 4.205, 11.0], [8.471, 4.058, 2.153], [5.68, 4.274, 9.164], [10.872, 2.763, 1.834], [8.345, 5.486, 9.068], [4.503, 10.204, 2.053], [3.575, 3.933, 5.513], [1.028, 8.817, 8.031], [1.352, 1.967, 4.594], [10.372, 5.675, 7.134], [7.186, 5.497, 0.286], [1.666, 7.842, 5.297], [6.408, 1.851, 4.554], [5.814, 1.321, 9.438], [8.679, 8.223, 3.872], [0.665, 3.615, 6.579], [3.221, 5.192, 10.111], [2.257, 10.542, 9.458], [5.758, 4.257, 2.038], [10.402, 3.361, 8.461], [2.57, 7.914, 2.727], [11.031, 6.763, 11.135], [8.166, 0.22, 10.208]], "Si": [[7.486, 1.39, 9.284], [11.299, 4.52, 7.726], [4.198, 5.352, 5.86], [6.066, 9.916, 1.961], [4.629, 1.862, 8.428], [9.541, 2.966, 2.72], [3.532, 10.319, 8.446], [2.904, 7.726, 4.287], [7.245, 7.691, 3.399], [7.209, 5.0, 1.817], [4.745, 3.042, 1.818]], "Sr": [[4.217, 0.237, 0.023], [0.729, 1.372, 8.388]]}}, "structure_relaxed_by_dft": {"cubic_cell_side_angstrom": 11.279, "positions_angstrom": {"Al": [[9.201, 3.914, 9.595], [2.944, 2.745, 4.385], [9.08, 6.502, 7.814], [11.081, 2.623, 5.347], [5.718, 8.367, 8.791], [4.921, 9.165, 5.788], [2.777, 9.52, 2.242], [8.906, 8.696, 5.471], [6.503, 6.939, 6.103], [0.15, 3.422, 0.406], [6.755, 5.307, 9.89], [1.681, 8.992, 6.406]], "Ge": [[4.375, 5.422, 8.758], [2.734, 3.506, 10.578], [5.282, 1.074, 5.655], [10.137, 8.112, 10.636], [9.12, 0.26, 6.862], [10.652, 9.11, 7.874], [1.665, 9.192, 10.409], [7.668, 9.911, 10.598], [1.975, 0.227, 4.628], [1.261, 6.015, 10.379], [6.938, 1.186, 2.996]], "O": [[5.564, 6.691, 9.383], [2.328, 9.865, 0.57], [1.319, 2.408, 10.673], [6.247, 7.949, 4.691], [11.207, 9.483, 10.393], [8.157, 7.308, 6.551], [6.822, 10.731, 2.989], [3.736, 6.331, 4.611], [6.309, 10.255, 0.379], [3.769, 0.529, 7.927], [10.478, 8.661, 6.214], [10.128, 10.76, 8.178], [8.796, 8.843, 0.19], [7.857, 1.128, 7.726], [4.602, 9.608, 9.321], [7.265, 8.988, 9.207], [3.486, 2.942, 2.785], [8.419, 10.344, 5.849], [9.739, 7.864, 8.853], [1.88, 10.764, 3.114], [3.612, 1.108, 4.899], [10.367, 1.313, 6.268], [3.365, 9.359, 7.019], [5.575, 8.087, 7.073], [5.694, 1.662, 1.788], [2.203, 7.526, 10.234], [9.97, 3.281, 4.227], [0.939, 5.174, 8.846], [6.451, 8.336, 2.106], [3.351, 2.712, 9.006], [4.061, 2.885, 0.301], [5.616, 10.73, 6.028], [3.784, 9.009, 4.497], [7.85, 2.859, 9.795], [1.366, 10.732, 6.038], [5.77, 5.395, 6.019], [8.604, 1.517, 2.73], [7.267, 6.111, 2.95], [3.556, 5.786, 7.282], [5.262, 2.282, 6.938], [1.501, 4.696, 0.327], [10.134, 4.204, 10.947], [8.396, 3.976, 2.134], [5.606, 4.223, 9.054], [10.819, 2.715, 1.845], [8.294, 5.435, 8.994], [4.413, 10.154, 2.02], [3.538, 3.882, 5.471], [1.038, 8.708, 8.032], [1.32, 1.934, 4.558], [10.349, 5.65, 7.082], [7.135, 5.44, 0.276], [1.649, 7.756, 5.235], [6.351, 1.847, 4.51], [5.757, 1.328, 9.396], [8.634, 8.218, 3.834], [0.708, 3.581, 6.55], [3.208, 5.191, 10.057], [2.228, 10.531, 9.338], [5.706, 4.253, 2.072], [10.347, 3.333, 8.413], [2.518, 7.847, 2.652], [11.03, 6.737, 11.134], [8.116, 0.274, 10.22]], "Si": [[7.425, 1.418, 9.272], [11.262, 4.49, 7.688], [4.162, 5.306, 5.793], [5.972, 9.846, 1.937], [4.604, 1.896, 8.361], [9.49, 2.927, 2.729], [3.513, 10.272, 8.339], [2.879, 7.656, 4.208], [7.206, 7.66, 3.367], [7.165, 4.96, 1.814], [4.732, 3.018, 1.801]], "Sr": [[4.144, 0.263, 11.271], [0.815, 1.374, 8.329]]}}, "run_times": ["melt and quench on the learned potential PET-MAD-S 1.6 (with VASP's single points, to correct its pressure), 6 runs (97 to 100 atoms): 6,940 to 15,008 s each on 4 vCPUs (AMD EPYC).", "r²SCAN+rVV10 relaxation in VASP, 6 runs (97 to 100 atoms): 411 to 1,708 s each on 16 vCPUs (AMD EPYC, Intel Xeon).", "r²SCAN response to a field in VASP, 4 runs (97 to 100 atoms): 1,351 to 2,118 s each on 16 vCPUs (AMD EPYC).", "r²SCAN response to a field in VASP (again, by damped steps, as the Born charges had missed their sum rule), 3 runs (98 to 100 atoms): 1,293 to 4,005 s each on 16 vCPUs (AMD EPYC, Intel Xeon).", "r²SCAN+rVV10 force constants in VASP, 4 runs (97 to 100 atoms): 952 to 1,746 s each on 16 vCPUs (AMD EPYC, Intel Xeon).", "r²SCAN+rVV10 elastic constants in VASP, 6 runs (97 to 100 atoms): 1,666 to 2,146 s each on 16 vCPUs (AMD EPYC, Intel Xeon).", "HSE06 levels in VASP, 4 runs (97 to 100 atoms): 167 to 208 s each on 16 vCPUs (AMD EPYC, Intel Xeon).", "r²SCAN optical spectrum in VASP, 4 runs (97 to 100 atoms): 464 to 805 s each on 16 vCPUs (AMD EPYC, Intel Xeon)."]}